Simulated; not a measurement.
{"formula": "NaErO2", "space_group": "R-3m", "property": "lattice thermal conductivity", "of": {"temperature_K": 600}, "method": {"name": "the phonons' Boltzmann equation with three-phonon, four-phonon and isotope scattering, and wave-like tunnelling between branches, on forces from r²SCAN", "program": "Our DFT code, phono3py 4.13 and FourPhonon 1.3, with our own scripts for the force constants", "known_error": "In our test of r²SCAN near 300 K on 7 crystals with such strongly damped phonons, it was typically a factor of 1.4 from the measured value, and mostly too low."}, "notes": ["The conductivity is a mean over directions, for the perfect lattice as it is at 0 K, whether or not that survives to this temperature.", "The force constants were fitted to the forces in 108 randomly displaced supercells, with Born charges found by perturbation theory in our DFT code with r²SCAN.", "The strongest bonds set the cubic forces' share, which says little of a loosely held atom.", "The carriers' medians are weighted by the heat that each mode carries, and that of the free path needn't be the product of the other two. These medians follow whichever modes still carry the heat, so more scattering can raise them.", "The carriers' speed along a direction is only its part that way, and the figures that name no direction are of the mean.", "Branches are counted from the lowest at each wavevector.", "The phonons' mesh has 3,249 wavevectors, and a listed mode's share of the heat is that of all its equivalent wavevectors together. The modes nearest Γ also stand for the longer waves that the mesh misses, so their shares, and those of the lowest frequencies, depend on the mesh. The four-phonon rates are sampled at random, so the lifetime and share of a mode that is scattered mostly that way can be far off.", "Tunnelling between branches is in the conductivity, and is left out of the shares of the heat and of the medians.", "The 4f levels of Er, which scatter phonons and hold heat in a real crystal, are left out.", "Wavevectors q are in the reciprocal axes of the conventional cell.", "Our tests of these vibrations against measurement had no crystal with a partly filled 4f shell in the core.", "The remaining notes are on the crystal's structure and ground state.", "A real form can lie above another if it is made at high pressure or temperature. DFT can also misrank two forms, as r²SCAN puts rutile above anatase, and hcp Co above bcc.", "Er is calculated as trivalent, with its 4f electrons held in the core, so their moment and levels are left out. Its PAW file is pslibrary's, regenerated with an added f projector that was set by agreement with VASP.", "The gap in r²SCAN is usually too narrow, but the 4f levels that are left out, above all Pr's and Tb's, can really lie inside a wide gap, and make the real one narrower still."], "caution": "Some of these results are doubtful; see the notes after them.", "structure": {"cell": {"a": 3.356, "c": 16.444}, "sites": [["Na", "3a", 0, 0, 0], ["Er", "3b", 0, 0, 0.5], ["O", "6c", 0, 0, 0.2371]], "relaxed_in": "r²SCAN", "starting_structure": "a measured one from the Crystallography Open Database"}, "values": {"conductivity_W_per_m_K": 4.6, "conductivity_by_axis_W_per_m_K": {"a": 5.9, "b": 5.9, "c": 2.1}, "isotopically_pure_conductivity_W_per_m_K": 4.6, "conductivity_in_100_nm_grains_W_per_m_K": 3.7, "conductivity_by_axis_within_one_100_nm_grain_W_per_m_K": {"a": 4.7, "b": 4.7, "c": 1.6}, "frequency_below_which_heat_is_carried_in_100_nm_grains_cm-1": {"50%": 98, "90%": 199}, "percent_of_heat_by_the_lowest_three_branches_in_100_nm_grains": 80, "lattice_thermal_diffusivity_mm2_per_s": 1.6, "isochoric_heat_capacity_MJ_per_m3_K": 2.96, "heat_carriers": {"median_free_path_nm": 14, "median_speed_km_per_s": 3.1, "median_lifetime_ps": 3.9, "percent_of_heat_capacity_that_carries_half_the_heat": 1.5}, "heat_carriers_along_the_best_direction": {"median_speed_km_per_s": 2.6, "median_lifetime_ps": 3.5, "percent_of_heat_capacity_that_carries_half_the_heat": 0.99}, "heat_carriers_along_the_worst_direction": {"median_speed_km_per_s": 2.0, "median_lifetime_ps": 7.7, "percent_of_heat_capacity_that_carries_half_the_heat": 0.28}, "frequency_below_which_heat_is_carried_cm-1": {"50%": 84, "90%": 181}, "percent_of_heat_by_frequency_cm-1": {"0 to 50": 28, "50 to 100": 32, "100 to 150": 22, "150 to 200": 10, "200 to 250": 1, "250 to 300": 0, "300 to 350": 3, "over 350": 4}, "percent_of_heat_by_branch": {"1": 13, "2": 35, "3": 35, "4": 7, "5": 2, "6": 0, "7 to 12": 7}, "modes_that_carry_the_most_heat": [{"branch": 3, "at": "q = (1/19, 0, 0)", "equivalent_wavevectors": 6, "frequency_cm-1": 36, "speed_km_per_s": 6.0, "lifetime_ps": 30, "percent_of_heat": 5.9}, {"branch": 2, "at": "q = (1/19, 0, 0)", "equivalent_wavevectors": 6, "frequency_cm-1": 22, "speed_km_per_s": 3.6, "lifetime_ps": 36, "percent_of_heat": 2.6}, {"branch": 3, "at": "q = (0, 1/19, 1/3)", "equivalent_wavevectors": 6, "frequency_cm-1": 44, "speed_km_per_s": 5.3, "lifetime_ps": 14, "percent_of_heat": 2.1}, {"branch": 2, "at": "q = (1/19, 0, 1/3)", "equivalent_wavevectors": 6, "frequency_cm-1": 30, "speed_km_per_s": 3.3, "lifetime_ps": 32, "percent_of_heat": 1.9}, {"branch": 1, "at": "q = (1/19, 0, 1/3)", "equivalent_wavevectors": 6, "frequency_cm-1": 28, "speed_km_per_s": 3.0, "lifetime_ps": 37, "percent_of_heat": 1.8}, {"branch": 3, "at": "q = (1/19, 1/19, 1/3)", "equivalent_wavevectors": 12, "frequency_cm-1": 66, "speed_km_per_s": 5.5, "lifetime_ps": 6.5, "percent_of_heat": 1.6}, {"branch": 3, "at": "q = (2/19, 0, 0)", "equivalent_wavevectors": 6, "frequency_cm-1": 72, "speed_km_per_s": 5.8, "lifetime_ps": 11, "percent_of_heat": 1.6}, {"branch": 3, "at": "q = (1/19, 1/19, 0)", "equivalent_wavevectors": 6, "frequency_cm-1": 62, "speed_km_per_s": 5.8, "lifetime_ps": 10, "percent_of_heat": 1.5}], "heat_capacity_weighted_anharmonic_linewidth_percent_of_frequency": 5.6, "cubic_forces_at_classical_thermal_displacements_percent_of_harmonic": 25, "four_phonon_percent_of_heat_carrying_phonons_scattering": 16, "tunnelling_percent_of_conductivity": 6}, "ground_state": {"method": "r²SCAN", "program": "our DFT code", "energy_above_hull_meV_per_atom": 6, "magnetic_order_without_4f_moments": "none"}, "notes_on_the_results": {"notes": ["The conductivity would be 19% higher without four-phonon scattering, and 1% lower in the relaxation-time approximation.", "Our own correction for the longest sound waves, which phono3py's mesh samples poorly, gives 8% of the conductivity.", "The grains' walls are taken to scatter every phonon. The conductivity in grains includes 0.29 W/(m K) of tunnelling, which was calculated again with the walls' scattering added to the modes' widths. The values by axis within one grain include tunnelling.", "Tunnelling isn't calculated again for the mean values without four-phonon scattering and with one isotope of each element, but is held at 0.29 W/(m K).", "By the fitted force constants, the lowest optical mode at Γ is 135 cm⁻¹, moving the atoms mostly perpendicular to c, with 87% of its kinetic energy on Na and 13% on Er; and the lowest mode of the waves that double the cell, at q = (0, 0, 3/2), is 49 cm⁻¹, moving the atoms mostly perpendicular to c, with 88% of its kinetic energy on Er and 12% on O. A mode can be low because its atoms are heavy, so these shares needn't show which atom is held most loosely.", "At 600 K its phonons are strongly damped. Heat then also shifts their frequencies, which is left out, and can change the value by a third or more.", "A separate calculation of its harmonic spectrum, by frozen waves, found no imaginary mode at its own wavevectors.", "The remaining notes are on the crystal's structure and ground state.", "The crystal lies 6 meV per atom above another structure of this formula, a measured one (COD 1533712) in space group C2/c."]}, "run_times": {"this_property": ["Drawing of randomly displaced supercells: 1 s on 4 vCPUs (Intel Xeon).", "Our DFT code, r²SCAN single point, 112 runs: from 3 s (16 atoms, 2×2×2 k-mesh) to 21 s (32 atoms, 12 k-points) on 4 vCPUs, summing to 18 min.", "Our DFT code, r²SCAN DFPT permittivity and Born charges with their ground state (4 atoms, 196 k-points, 256-point k-mesh for the field's response in a reduced basis, 784-point k-mesh for the sum of the electric susceptibility): 85 s on 4 vCPUs (Intel Xeon).", "phono3py and FourPhonon, phonon Boltzmann transport with three-phonon scattering and randomly sampled four-phonon processes, after a fit of force constants to given forces (4 atoms, 3,249 three-phonon q-points): 1.8 min on 16 vCPUs (AMD EPYC).", "Together these used 1.8 vCPU-hours."]}}